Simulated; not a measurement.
{"reaction": "Ru(CO)3 → Ru(CO)2 + CO", "what": "Loss of CO from tricarbonylruthenium as a neutral molecule, in the gas", "ligands": {"CO": "carbonyl"}, "about": "Each species is calculated as one uncharged molecule in vacuum, in its lowest form found, whatever its form in a real solid, liquid or vapour. Molecules are chosen to fill series, and some have never been made.", "series": ["Loss of CO from M(CO)3 as a neutral molecule, in the gas", "Loss of CO from Ru(CO)ₙ as a neutral molecule, in the gas"], "method": {"program": "The DFT code, in Gaussian basis sets, with all electrons and scalar relativity (X2C).", "structures": "Shapes, conformers and spins were searched with the learned potential OrbMol-v2. The lowest few of each spin were then relaxed in PBE0-D3(BJ), which also gave the harmonic vibrations. That used x2c-TZVPPall on C and H, and the energies' basis on other atoms.", "energies": "Single points on those structures, each with a search for lower electronic states, in x2c-TZVPPall (quadruple zeta from K on) with added diffuse functions, and with no counterpoise correction. Open shells are unrestricted, and so is a singlet where that lowers it. Each species has the spin that is lowest in ωB97M-V, which is the main method. ωB97M(2) is a double hybrid. Its second-order term can fail badly for a partly filled d shell, above all in the first row.", "CCSD(T)": "On restricted Hartree–Fock orbitals, in x2c-TZVPPall, plus MP2's change on going to x2c-QZVPPall with added diffuse functions. Hf to Hg instead have cc-pwCVTZ-PP and cc-pwCVQZ-PP, with core potentials. The valence is correlated, with any shells just under it, and the rest is frozen. It isn't extrapolated to a complete basis.", "thermal_terms": "An ideal gas at 1 bar, of rigid rotors with PBE0-D3(BJ)'s unscaled harmonic vibrations. The entropy of modes under about 100 cm⁻¹ is damped by Grimme's formula. Only one conformer counts, so entropies and free energies of floppy molecules are rough. All the methods share these terms, and the spin–orbit shift.", "charges_and_bond_orders": "Intrinsic charges and spin populations come from the DFT code's own form of intrinsic atomic orbitals, and bond orders are Wiberg–Mayer indices in similar orbitals.", "spin_orbit_coupling": "Its shift is that of self-consistent two-component PBE0, in a triple-zeta basis with spin–orbit core potentials on heavy atoms. A light degenerate radical has its first-order lowering instead, and a free F, Cl or Br atom has its hydride's shift plus that lowering (an atom's from the DFT code's built-in PBE atom)."}, "check_against_measurements": "On 25 measured binding enthalpies of neutral ligands (mostly CO on transition metals, and amines and ethers on group 13), ωB97M-V is off by a mean of 13 kJ/mol (12%), and misses the marks that were set beforehand. Its changes between like molecules are 52% off, and 23 of the 27 clear ones have the right sign. The other methods' mean errors are PBE0-D3(BJ) 14% (a miss), r²SCAN-D4 17% (a miss), ωB97M(2) 27% (a miss), CCSD(T) 9.9% on 18. CCSD(T)'s leaves out 2 cases with a free Cu atom or opposed spins, withheld by a rule made after this check showed that such values can be far off.", "check_of_the_search": "Of 139 random reactions that were searched again, with 2.5 times the effort and other random starts, 0 of 263 species and 2 of 32 saddles came out over 4 kJ/mol lower. The largest fall in a barrier was 41 kJ/mol (13%). The reaction enthalpies moved by a mean of 0.1 kJ/mol (0.04%). That leaves out 1 whose repeat hadn't ended.", "doubts": ["Some of these results are doubtful; see the notes after them."], "products_less_reactants": {"enthalpy_at_298_K_kJ_per_mol": {"ωB97M-V": 148.7, "PBE0-D3(BJ)": 173.7, "r²SCAN-D4": 185.5, "ωB97M(2)": 161.4, "CCSD(T)": 151.8}, "agreement": "The 5 values agree on its sign. They span 37 kJ/mol, or 25% of ωB97M-V's.", "its_parts_kJ_per_mol": {"ωB97M-V electronic energy": 154.2, "spin–orbit shift": 0.1, "PBE0-D3(BJ) zero-point energy": -7.7, "heating to 298 K": 2.0}, "PBE0-D3(BJ)_entropy_at_298_K_J_per_mol_K": 142, "ωB97M-V_Gibbs_energy_at_1_bar_kJ_per_mol": {"298 K": 107, "500 K": 77, "700 K": 47}, "D3(BJ)_dispersion's_part_of_PBE0's_value_kJ_per_mol": 6.2}, "the_broken_bond_in_PBE0-D3(BJ)": {"ligand": "CO", "distances_Å": {"Ru–C": 1.918}, "bond_order": 0.94, "relaxed_force_constant_N_per_m": 229, "ligand's_intrinsic_charge_e": -0.09, "ligand's_Bader_charge_e": -0.2, "electronic_energy_to_part_the_unrelaxed_fragments_kJ_per_mol": 203, "their_relaxation_afterwards_kJ_per_mol": {"the rest": -22, "the ligand": -2}}, "ceilings_on_the_rate": {"method": "A rough ceiling, as no path was searched: the equilibrium constant, times the rate at which the two products would rejoin if every collision of hard spheres 5 Å across did so, and at most kT/h. A barrier to rejoining, a change of spin or the need to line up makes the real rate lower, perhaps by powers of ten. It's the forward rate alone, in the high-pressure limit, so a small molecule at a reactor's pressure can be far slower, and a surface far faster. The rates aren't checked against measurements, and an error of 10 kJ/mol changes one 8-fold at 300 °C. The methods share their entropies, whose error can be tenfold too, and isn't in the spread.", "200 °C": {"log10_of_the_rate_per_s": {"ωB97M-V": 1.0, "PBE0-D3(BJ)": -1.8, "r²SCAN-D4": -3.1, "ωB97M(2)": -0.4, "CCSD(T)": 0.7}, "spread_across_methods_in_powers_of_ten": 4.1, "in_ωB97M-V": {"set_by": "the products' parting", "ΔH_kJ_per_mol": 147, "log10_of_the_prefactor_of_exp(−ΔH/RT)_per_s": 17.3}}, "300 °C": {"log10_of_the_rate_per_s": {"ωB97M-V": 3.9, "PBE0-D3(BJ)": 1.6, "r²SCAN-D4": 0.5, "ωB97M(2)": 2.7, "CCSD(T)": 3.6}, "spread_across_methods_in_powers_of_ten": 3.4, "in_ωB97M-V": {"set_by": "the products' parting", "ΔH_kJ_per_mol": 146, "log10_of_the_prefactor_of_exp(−ΔH/RT)_per_s": 17.2}}, "400 °C": {"log10_of_the_rate_per_s": {"ωB97M-V": 5.9, "PBE0-D3(BJ)": 3.9, "r²SCAN-D4": 3.0, "ωB97M(2)": 4.9, "CCSD(T)": 5.6}, "spread_across_methods_in_powers_of_ten": 2.9, "in_ωB97M-V": {"set_by": "the products' parting", "ΔH_kJ_per_mol": 145, "log10_of_the_prefactor_of_exp(−ΔH/RT)_per_s": 17.1}}}, "species": [{"species": "Ru(CO)3", "name": "tricarbonylruthenium", "formula": "C3O3Ru", "spin": "singlet", "spins_tried": ["singlet", "triplet"], "electronic_energies_of_other_low_spins_over_this_one_kJ_per_mol": {"triplet": {"ωB97M-V": 30.9, "PBE0-D3(BJ)": 32.8, "r²SCAN-D4": 33.7, "ωB97M(2)": 52.9}}, "starts_relaxed": {"by the learned potential": 22, "by DFT, until clearly higher": 11}, "in_PBE0-D3(BJ)": {"bonds_to_the_centre": [{"ligand": "CO", "count": 2, "distances_Å": {"Ru–C": 1.918}, "bond_order": 0.94, "relaxed_force_constant_N_per_m": 229, "ligand's_intrinsic_charge_e": -0.09}, {"ligand": "CO", "count": 1, "distances_Å": {"Ru–C": 1.799}, "bond_order": 1.38, "relaxed_force_constant_N_per_m": 426, "ligand's_intrinsic_charge_e": 0.01}], "angles_degrees": {"C–Ru–C": [88, 147]}, "centre's_charge_e": {"intrinsic": 0.17, "Bader": 0.53}, "dipole_moment_D": 2.65, "highest_filled_level_eV": -6.51, "orbital_gap_eV": 3.43, "zero_point_energy_kJ_per_mol": 64.8, "entropy_at_298_K_J_per_mol_K": 365, "strongest_harmonic_infrared_bands_[cm⁻¹,km/mol]": [[410, 68], [611, 17], [625, 27], [2071, 2763], [2164, 154]], "atoms_Å": "Ru 0.000 0.000 0.000; C -0.843 -0.932 -1.448; O -1.187 -1.608 -2.300; C 1.559 0.213 1.095; O 2.551 0.173 1.658; C -0.520 -1.333 1.091; O -0.866 -2.169 1.794"}}, {"species": "Ru(CO)2", "name": "dicarbonylruthenium", "formula": "C2O2Ru", "spin": "singlet", "spins_tried": ["singlet", "triplet"], "electronic_energies_of_other_low_spins_over_this_one_kJ_per_mol": {"triplet": {"ωB97M-V": 17.5, "PBE0-D3(BJ)": 15.7, "r²SCAN-D4": 15.2, "ωB97M(2)": 39.6}}, "starts_relaxed": {"by the learned potential": 22, "by DFT, until clearly higher": 10}, "in_PBE0-D3(BJ)": {"bonds_to_the_centre": [{"ligand": "CO", "count": 2, "distances_Å": {"Ru–C": 1.787}, "bond_order": 1.46, "relaxed_force_constant_N_per_m": 435, "ligand's_intrinsic_charge_e": -0.01}], "angles_degrees": {"C–Ru–C": [85]}, "centre's_charge_e": {"intrinsic": 0.01, "Bader": 0.36}, "dipole_moment_D": 4.39, "highest_filled_level_eV": -5.78, "orbital_gap_eV": 3.3, "zero_point_energy_kJ_per_mol": 43.8, "entropy_at_298_K_J_per_mol_K": 309, "strongest_harmonic_infrared_bands_[cm⁻¹,km/mol]": [[397, 4], [434, 10], [563, 20], [2023, 1054], [2107, 512]], "atoms_Å": "Ru 0.000 0.000 0.000; C 1.237 1.156 -0.573; O 2.033 1.900 -0.942; C 0.811 0.137 1.587; O 1.333 0.225 2.608"}}, {"species": "CO", "name": "carbon monoxide", "formula": "CO", "smiles": "[C-]#[O+]", "spin": "singlet"}], "notes_on_the_results": {"doubts": ["In ωB97M-V the triplet of Ru(CO)2 is only 18 kJ/mol higher, which is too little to be sure of its spin."]}, "run_times": ["search over shapes, conformers and spins, with the learned potential OrbMol-v2, 3 runs (2 to 7 atoms): 11 to 47 s each on 4 vCPUs (AMD EPYC, Intel Xeon).", "PBE0-D3(BJ) relaxations and vibrations, in the DFT code, 3 runs (2 to 7 atoms): 6 to 2,906 s each on 4 vCPUs (AMD EPYC).", "single points in four functionals, with PBE0's charges and bond orders, in the DFT code, 5 runs (2 to 7 atoms): 9 to 170 s each on 4 vCPUs (AMD EPYC).", "PBE0 single points without and with spin–orbit coupling, in the DFT code, 3 runs (2 to 7 atoms): 3 to 12 s each on 4 vCPUs (AMD EPYC).", "CCSD(T) in a triple-zeta basis, and MP2 in a quadruple-zeta one, in the DFT code (7 atoms): 45 s on 16 vCPUs (AMD EPYC).", "CCSD(T) in a triple-zeta basis, and MP2 in a quadruple-zeta one, in the DFT code (5 atoms): 43 s on 8 vCPUs (Intel Xeon).", "CCSD(T) in a triple-zeta basis, and MP2 in a quadruple-zeta one, in the DFT code (2 atoms): 3 s on 4 vCPUs (AMD EPYC).", "PBE0-D3(BJ) single points of the two unrelaxed fragments, in the DFT code (5 atoms): 28 s on 4 vCPUs (AMD EPYC)."]}